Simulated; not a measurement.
{"material": "monolayer GeSe on Ti(11-20)", "family": "contacts to monolayer semiconductors", "design": {"channel": "GeSe", "contact": "Ti", "face": "(11-20)"}, "system": "monolayer GeSe on Ti(11-20)", "channel": "GeSe", "contact": "Ti", "contact_structure": "hcp", "contact_face": "(11-20)", "method": "One unstrained sheet on a slab of the contact, relaxed in r²SCAN+rVV10 by our DFT code, with 0.1 eV of Gaussian smearing, from a structure that the learned potential PET-MAD had chosen and relaxed. The Fermi level and the electrostatic potential are from r²SCAN+rVV10 single points in our DFT code. The work of separation is from r²SCAN+rVV10 single points on the whole and its two parts, in our DFT code. The free sheet's HSE06 band edges, from our DFT code, with corrections for spin–orbit coupling and the k-mesh from r²SCAN+rVV10 in VASP 6.6.1 (our patched build), are placed by the electrostatic potential at the sheet's innermost atoms. The values are the cells' weighted mean.", "check_against_measurements": {"summary": "Against published spectra of 18 monolayers on clean conductors (such as those of Bruix et al.), hole barriers were 0.20 eV off (root mean square, and 0.64 at worst), and the change from one channel to another 0.13 eV off, while three monolayer transistors' electron barriers (Xing et al. and Liu et al.) were 0.16 to 0.63 eV under the calculated ones. The change from one contact to another is much less sure: in those spectra it was 0.23 eV off, no better than predicting no change (0.20), and in devices, mostly of thicker flakes that were calculated as one sheet, it was 0.34 eV off against 0.42, a gain that rests on one laboratory's series, with only 5 of 14 large calculated changes measured at half their size or more. One more measured contact gave no result, as its relaxation didn't settle. A later comparison, with one spectrum each of MoSSe, WSSe, PtTe₂, phosphorene, arsenene and PbI₂ (such as that of Sakano et al.), was worse: their hole barriers were 0.38 eV off (0.73 for phosphorene), and a change of channel 0.41 eV, against 0.73 for predicting none. Beyond those, only the dichalcogenides of Mo and W, PtSe₂, InSe and GaSe were compared. The other properties, the metallic compounds and most of the other contacts weren't.", "properties": {"electron barrier": {"bar": "missed, with an error of 0.23 eV in a change of contact in spectra, against 0.20 for predicting no change, though it met the bar in devices and, over all the spectra, for a change of channel", "least_change_taken_as_resolved": "0.45 eV"}, "hole barrier": {"bar": "missed, with an error of 0.23 eV in a change of contact in spectra, against 0.20 for predicting no change, though it met the bar in devices and, over all the spectra, for a change of channel", "least_change_taken_as_resolved": "0.45 eV"}}, "failed": {"a barrier's change between two contacts, against spectra": "an error in a change of 0.23 eV, against a bar of 0.40 and 0.20 for predicting no change, though it beat that against devices"}}, "limits": "This is an ideal, clean and static contact to an undoped sheet, unlike a metal that is evaporated straight onto one. The free sheet's edges are moved rigidly, which leaves out the contact's screening of the gap and the mixing of their states. Barriers read from transistors can be far lower. Only pure Fe, Co and Ni have spin, and no charge density wave is looked for, though a contact's free top layer can relax into one. The sheet can shift one thin slab's work function by up to about 0.3 eV.", "caution": "Some of these results are doubtful; see the notes after them.", "definitions": "The electron barrier is the sheet's conduction edge less the Fermi level, and the hole barrier the Fermi level less its valence edge. The spacing is between the two facing planes of atoms. Each element of the sheet's lower face counts as a plane of its own, and the spacing is to the mean height of whichever lies lower. The work of separation parts the two without letting either relax.", "free_sheet": {"structure": "puckered", "lattice_A": [3.768, 4.628], "ionisation_energy_eV": 5.114, "electron_affinity_eV": 3.244}, "values": {"electron_barrier_eV": 1.146, "hole_barrier_eV": 0.724, "work_function_of_slab_underside_eV": 3.28, "vacuum_level_change_on_adding_sheet_eV": 1.457, "rigid_work_of_separation_J_per_m2": 6.206, "spacing_between_outer_planes_A": 0.903}, "cells": [{"contact_thickness": "6 planes", "contact_strains": [0.0005, -0.0092], "area_A2": 69.76, "weight": 0.5, "values": {"electron_barrier_eV": 1.234, "hole_barrier_eV": 0.637, "work_function_of_slab_underside_eV": 3.27, "vacuum_level_change_on_adding_sheet_eV": 1.457, "rigid_work_of_separation_J_per_m2": 6.327, "spacing_between_outer_planes_A": 0.536}, "largest_force_eV_per_A": 0.032, "structure_from_learned_potential": {"cell_A": [[0.0, 4.628, 0.0], [-15.073, 0.0, 0.0], [0.0, 0.0, 26.478]], "symbols": ["Ge", "Ge", "Se", "Se", "Ge", "Ge", "Se", "Se", "Ge", "Ge", "Se", "Se", "Ge", "Ge", "Se", "Se", "Ti", "Ti", "Ti", "Ti", "Ti", "Ti", "Ti", "Ti", "Ti", "Ti", "Ti", "Ti", "Ti", "Ti", "Ti", "Ti", "Ti", "Ti", "Ti", "Ti", "Ti", "Ti", "Ti", "Ti", "Ti", "Ti", "Ti", "Ti", "Ti", "Ti", "Ti", "Ti", "Ti", "Ti", "Ti", "Ti"], "positions_A": [[-15.433, 2.258, 15.5], [-12.42, 4.4, 18.353], [-14.078, 2.766, 18.931], [-12.786, 4.552, 15.457], [-10.438, 2.257, 15.513], [-8.361, 4.39, 18.353], [-10.393, 2.806, 17.934], [-7.971, 4.532, 15.509], [-5.401, 2.258, 15.475], [-4.753, 4.306, 19.478], [-6.674, 2.765, 18.905], [-4.565, 5.173, 16.887], [-3.338, 3.042, 13.923], [-0.926, 4.348, 19.382], [-2.836, 2.78, 19.172], [-0.995, 4.906, 16.728], [-10.379, -0.038, 14.458], [-5.574, -0.126, 14.516], [-0.048, -0.06, 14.302], [-7.984, 2.215, 14.455], [-2.814, 0.915, 15.182], [-12.956, 2.242, 14.464], [-12.584, -0.027, 12.714], [-7.703, -0.091, 12.756], [-2.437, 0.25, 12.549], [-10.671, 2.29, 12.851], [-5.826, 2.153, 12.777], [-0.76, 2.331, 12.949], [0.0, 0.0, 11.303], [-10.049, 0.0, 11.303], [-5.024, 0.0, 11.303], [-13.398, 2.314, 11.303], [-8.374, 2.314, 11.303], [-3.35, 2.314, 11.303], [-2.512, 0.0, 9.817], [-12.561, 0.0, 9.817], [-7.537, 0.0, 9.817], [-0.837, 2.314, 9.817], [-10.886, 2.314, 9.817], [-5.862, 2.314, 9.817], [-5.024, 0.0, 8.352], [0.0, 0.0, 8.352], [-10.049, 0.0, 8.352], [-3.35, 2.314, 8.352], [-13.398, 2.314, 8.352], [-8.374, 2.314, 8.352], [-7.537, 0.0, 7.0], [-2.512, 0.0, 7.0], [-12.561, 0.0, 7.0], [-5.862, 2.314, 7.0], [-0.837, 2.314, 7.0], [-10.886, 2.314, 7.0]]}, "structure_after_dft": {"cell_A": [[0.0, 4.628, 0.0], [-15.073, 0.0, 0.0], [0.0, 0.0, 26.478]], "symbols": ["Ge", "Ge", "Se", "Se", "Ge", "Ge", "Se", "Se", "Ge", "Ge", "Se", "Se", "Ge", "Ge", "Se", "Se", "Ti", "Ti", "Ti", "Ti", "Ti", "Ti", "Ti", "Ti", "Ti", "Ti", "Ti", "Ti", "Ti", "Ti", "Ti", "Ti", "Ti", "Ti", "Ti", "Ti", "Ti", "Ti", "Ti", "Ti", "Ti", "Ti", "Ti", "Ti", "Ti", "Ti", "Ti", "Ti", "Ti", "Ti", "Ti", "Ti"], "positions_A": [[-15.224, 2.239, 15.43], [-12.252, 4.363, 18.34], [-13.936, 2.74, 18.977], [-12.657, 4.571, 15.423], [-10.296, 2.285, 15.399], [-8.299, 4.342, 18.348], [-10.279, 2.763, 18.045], [-7.895, 4.55, 15.43], [-5.292, 2.23, 15.462], [-4.675, 4.285, 19.474], [-6.567, 2.726, 18.892], [-4.534, 5.092, 16.871], [-3.155, 2.909, 14.07], [-0.779, 4.298, 19.478], [-2.716, 2.803, 19.068], [-0.781, 5.064, 16.862], [-10.288, -0.017, 14.299], [-5.432, -0.134, 14.457], [0.006, -0.089, 14.348], [-7.87, 2.228, 14.432], [-2.64, 0.85, 15.36], [-12.774, 2.258, 14.429], [-12.599, -0.03, 12.703], [-7.613, -0.084, 12.704], [-2.662, 0.243, 12.663], [-10.75, 2.3, 12.686], [-5.738, 2.131, 12.746], [-0.786, 2.247, 12.894], [0.0, 0.0, 11.268], [-10.049, 0.0, 11.268], [-5.024, 0.0, 11.268], [-13.398, 2.314, 11.268], [-8.374, 2.314, 11.268], [-3.35, 2.314, 11.268], [-2.512, 0.0, 9.824], [-12.561, 0.0, 9.824], [-7.537, 0.0, 9.824], [-0.837, 2.314, 9.824], [-10.886, 2.314, 9.824], [-5.862, 2.314, 9.824], [-5.024, 0.0, 8.384], [0.0, 0.0, 8.384], [-10.049, 0.0, 8.384], [-3.35, 2.314, 8.384], [-13.398, 2.314, 8.384], [-8.374, 2.314, 8.384], [-7.537, 0.0, 7.03], [-2.512, 0.0, 7.03], [-12.561, 0.0, 7.03], [-5.862, 2.314, 7.03], [-0.837, 2.314, 7.03], [-10.886, 2.314, 7.03]]}}, {"contact_thickness": "7 planes", "contact_strains": [0.0005, -0.0092], "area_A2": 69.76, "weight": 0.5, "values": {"electron_barrier_eV": 1.058, "hole_barrier_eV": 0.812, "work_function_of_slab_underside_eV": 3.29, "vacuum_level_change_on_adding_sheet_eV": 1.457, "rigid_work_of_separation_J_per_m2": 6.086, "spacing_between_outer_planes_A": 1.269}, "largest_force_eV_per_A": 0.036, "structure_from_learned_potential": {"cell_A": [[0.0, 4.628, 0.0], [-15.073, 0.0, 0.0], [0.0, 0.0, 28.346]], "symbols": ["Ge", "Ge", "Se", "Se", "Ge", "Ge", "Se", "Se", "Ge", "Ge", "Se", "Se", "Ge", "Ge", "Se", "Se", "Ti", "Ti", "Ti", "Ti", "Ti", "Ti", "Ti", "Ti", "Ti", "Ti", "Ti", "Ti", "Ti", "Ti", "Ti", "Ti", "Ti", "Ti", "Ti", "Ti", "Ti", "Ti", "Ti", "Ti", "Ti", "Ti", "Ti", "Ti", "Ti", "Ti", "Ti", "Ti", "Ti", "Ti", "Ti", "Ti", "Ti", "Ti", "Ti", "Ti", "Ti", "Ti"], "positions_A": [[-28.007, 4.724, 16.943], [-24.348, 7.327, 20.159], [-25.986, 5.753, 21.131], [-25.494, 6.981, 16.901], [-22.974, 4.635, 16.903], [-20.62, 7.499, 19.79], [-22.386, 5.913, 20.425], [-20.536, 6.918, 16.913], [-18.0, 4.63, 16.888], [-16.792, 7.429, 20.573], [-18.692, 5.944, 20.196], [-15.573, 6.965, 16.756], [-15.35, 4.326, 18.864], [-12.78, 7.304, 21.346], [-14.961, 5.735, 20.959], [-13.104, 7.814, 18.832], [-10.362, 0.031, 15.93], [-5.401, -0.018, 15.948], [-0.417, 0.037, 15.976], [-7.967, 2.322, 15.95], [-2.998, 2.322, 15.934], [-13.025, 2.368, 16.012], [-12.663, 0.006, 14.28], [-7.614, -0.015, 14.24], [-2.631, -0.002, 14.216], [-10.765, 2.317, 14.234], [-5.719, 2.298, 14.214], [-0.719, 2.322, 14.174], [0.0, 0.0, 12.797], [-10.049, 0.0, 12.797], [-5.024, 0.0, 12.797], [-13.398, 2.314, 12.797], [-8.374, 2.314, 12.797], [-3.35, 2.314, 12.797], [-2.512, 0.0, 11.34], [-12.561, 0.0, 11.34], [-7.537, 0.0, 11.34], [-0.837, 2.314, 11.34], [-10.886, 2.314, 11.34], [-5.862, 2.314, 11.34], [-5.024, 0.0, 9.814], [0.0, 0.0, 9.814], [-10.049, 0.0, 9.814], [-3.35, 2.314, 9.814], [-13.398, 2.314, 9.814], [-8.374, 2.314, 9.814], [-7.537, 0.0, 8.346], [-2.512, 0.0, 8.346], [-12.561, 0.0, 8.346], [-5.862, 2.314, 8.346], [-0.837, 2.314, 8.346], [-10.886, 2.314, 8.346], [-10.049, 0.0, 7.0], [-5.024, 0.0, 7.0], [0.0, 0.0, 7.0], [-8.374, 2.314, 7.0], [-3.35, 2.314, 7.0], [-13.398, 2.314, 7.0]]}, "structure_after_dft": {"cell_A": [[0.0, 4.628, 0.0], [-15.073, 0.0, 0.0], [0.0, 0.0, 28.346]], "symbols": ["Ge", "Ge", "Se", "Se", "Ge", "Ge", "Se", "Se", "Ge", "Ge", "Se", "Se", "Ge", "Ge", "Se", "Se", "Ti", "Ti", "Ti", "Ti", "Ti", "Ti", "Ti", "Ti", "Ti", "Ti", "Ti", "Ti", "Ti", "Ti", "Ti", "Ti", "Ti", "Ti", "Ti", "Ti", "Ti", "Ti", "Ti", "Ti", "Ti", "Ti", "Ti", "Ti", "Ti", "Ti", "Ti", "Ti", "Ti", "Ti", "Ti", "Ti", "Ti", "Ti", "Ti", "Ti", "Ti", "Ti"], "positions_A": [[-28.012, 4.666, 16.961], [-23.369, 6.308, 18.96], [-25.358, 4.985, 19.65], [-25.508, 6.997, 16.798], [-22.988, 4.635, 17.008], [-20.06, 7.098, 19.75], [-21.57, 5.295, 20.29], [-20.503, 6.93, 16.999], [-17.972, 4.587, 17.04], [-16.254, 7.14, 20.652], [-17.892, 5.686, 19.34], [-15.526, 6.88, 16.8], [-15.188, 4.158, 18.967], [-11.751, 6.679, 20.693], [-14.291, 5.54, 20.877], [-12.999, 7.586, 18.645], [-10.38, 0.044, 15.955], [-5.412, -0.003, 16.027], [-0.388, -0.039, 16.034], [-7.949, 2.344, 16.099], [-2.954, 2.299, 16.09], [-13.012, 2.294, 16.042], [-12.666, -0.078, 14.318], [-7.605, 0.057, 14.336], [-2.653, 0.044, 14.338], [-10.783, 2.341, 14.239], [-5.722, 2.308, 14.309], [-0.758, 2.304, 14.249], [0.0, 0.0, 12.854], [-10.049, 0.0, 12.854], [-5.024, 0.0, 12.854], [-13.398, 2.314, 12.854], [-8.374, 2.314, 12.854], [-3.35, 2.314, 12.854], [-2.512, 0.0, 11.394], [-12.561, 0.0, 11.394], [-7.537, 0.0, 11.394], [-0.837, 2.314, 11.394], [-10.886, 2.314, 11.394], [-5.862, 2.314, 11.394], [-5.024, 0.0, 9.944], [0.0, 0.0, 9.944], [-10.049, 0.0, 9.944], [-3.35, 2.314, 9.944], [-13.398, 2.314, 9.944], [-8.374, 2.314, 9.944], [-7.537, 0.0, 8.498], [-2.512, 0.0, 8.498], [-12.561, 0.0, 8.498], [-5.862, 2.314, 8.498], [-0.837, 2.314, 8.498], [-10.886, 2.314, 8.498], [-10.049, 0.0, 7.136], [-5.024, 0.0, 7.136], [0.0, 0.0, 7.136], [-8.374, 2.314, 7.136], [-3.35, 2.314, 7.136], [-13.398, 2.314, 7.136]]}}], "notes_on_the_results": {"notes": ["the two cells' spacings differ by over 0.5 Å, so they are bound in unlike ways, and their mean is neither one's", "in the first cell, the contact's top atoms have rearranged, by up to 1.12 Å over the learned potential's relaxation and DFT's, while the slab's underside was held flat, so the barriers and the step in the vacuum level include any change that this makes in the contact", "in the first cell, the atoms of the sheet's two lowest planes lie from −0.48 to 2.32 Å over the contact's top plane, and the barriers are means over places that differ by up to 0.30 eV", "in the second cell, the atoms of the sheet's two lowest planes lie from 0.76 to 2.93 Å over the contact's top plane, and the barriers are means over places that differ by up to 0.30 eV", "a bond in the sheet has changed by over 10%, so the barriers only say where the free sheet's edges would lie"]}, "run_times": ["starting structure from the learned potential PET-MAD, 2 runs (52 to 58 atoms): 71 to 109 s each on 16 vCPUs (AMD EPYC).", "r²SCAN+rVV10 relaxation in our DFT code, 3 runs (52 to 58 atoms): 440 to 2,493 s each on 16 vCPUs (AMD EPYC).", "r²SCAN+rVV10 single point in our DFT code, 2 runs (52 to 58 atoms): 196 to 231 s each on 16 vCPUs (AMD EPYC, Intel Xeon).", "r²SCAN+rVV10 single points on the whole and its two parts in our DFT code, 2 runs (52 to 58 atoms): 210 to 241 s each on 16 vCPUs (AMD EPYC, Intel Xeon)."]}